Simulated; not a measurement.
{"formula": "CsCdInTe3", "space_group": "C2/c", "property": "the band gap as a Kohn–Sham gap plus an explicit derivative discontinuity", "method": {"name": "the GLLB-SC potential, starting from the crystal as relaxed in r²SCAN+rVV10", "program": "GPAW 26.7.0", "run_in": "GLLB-SC", "in_general": "Kuisma and colleagues' potential (2010) models exact exchange, and jumps when an electron is added. It runs self-consistently on the ground state's structure, in any antiferromagnetic order, without spin–orbit coupling. Against measured gaps (Tran and Blaha's list, 2017), at measured cells, ours err by 0.35 eV without bias for 29 common s–p semiconductors. They average 0.8 eV too high for 19 wide-gap insulators, and 0.9 too low for four copper(I) compounds. GPAW gives the levels and the discontinuity, and our own scripts find the band edges. Any check in JDFTx uses pseudopotentials from an atomic solver of our own, since it can't read GPAW's files."}, "structure": {"cell": {"a": 12.591, "b": 12.591, "c": 24.51, "beta": 97.37}, "sites": [["Cs", "8f", 0.0814, 0.312, 0.0769], ["Cs", "8f", 0.1679, 0.0628, 0.4232], ["Cd", "4e", 0, 0.4394, 0.25], ["Cd", "4e", 0, 0.9353, 0.25], ["Cd", "8f", 0.2479, 0.3126, 0.75], ["In", "8f", 0.0321, 0.3127, 0.8785], ["In", "8f", 0.2181, 0.0626, 0.6218], ["Te", "8f", 0.0753, 0.1877, 0.5509], ["Te", "8f", 0.097, 0.0727, 0.1792], ["Te", "8f", 0.1179, 0.4482, 0.6791], ["Te", "8f", 0.1324, 0.3021, 0.3208], ["Te", "8f", 0.1532, 0.1771, 0.8209], ["Te", "8f", 0.1746, 0.4376, 0.9492]], "relaxed_in": "r²SCAN+rVV10", "starting_structure": "a measured one from the Crystallography Open Database"}, "values": {"band_gap_in_GLLB-SC_in_eV": 2.43, "excess_of_the_least_direct_gap_over_the_band_gap_in_GLLB-SC_in_eV": 0}, "notes_on_the_results": {"notes": ["Band gap in GLLB-SC, by GPAW, on the structure that r²SCAN+rVV10 gave: 2.43 eV, direct, at Γ.", "The Kohn–Sham levels lie 1.68 eV apart, and the derivative discontinuity raises the empty ones by 0.74 eV.", "Band gap in r²SCAN+rVV10 itself, by our DFT code in the ground state: 1.73 eV, direct, at Γ."]}, "run_times": {"this_calculation": ["GPAW, GLLB-SC ground state and band-edge search (48 atoms, 9 k-points): 3.5 h on 16 vCPUs (Intel Xeon)."]}}